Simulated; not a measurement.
{"formula": "CaPt2In3", "space_group": "Pn-3m", "property": "electric field gradients and quadrupole couplings", "method": {"name": "r²SCAN", "program": "dft", "known_error": "These runs use's own PAW data, which differ from the ground state's."}, "notes": ["The gradients are for atoms at rest. Vzz is the tensor's principal value of largest size. A coupling is the size of eQVzz/h, for the isotope's tabulated quadrupole moment Q (Stone, IAEA, INDC(NDS)-0833, 2021).", "Spin–orbit coupling is left out, which can move the gradients at and beside Pt and In. In our tests it moved some heavy elements' by next to nothing, and Bi's in Bi₂Se₃ by over half.", "We haven't compared a gradient at Pt with measurement, so the known error doesn't cover it."], "caution": "Some of these results are doubtful; see the notes after them.", "values": {"sites": {"Ca": {"Vzz_1e21_V_per_m2": 0.0}, "Pt": {"Vzz_1e21_V_per_m2": 25.2, "asymmetry": 0.0, "Vzz_axis": "along ⟨111⟩ (towards a neighbouring Ca)"}, "In": {"Vzz_1e21_V_per_m2": -4.53, "asymmetry": 0.0, "isotope": "115In", "quadrupole_coupling_size_MHz": 84.6, "highest_NQR_line_MHz": 14.1}}}, "structure": {"origin_choice": 2, "cell": {"a": 6.53}, "sites": [["Ca", "2a", 0.25, 0.25, 0.25], ["Pt", "4b", 0, 0, 0], ["In", "6d", 0.25, 0.75, 0.75]], "relaxed_in": "r²SCAN", "starting_structure": "a calculated one from the Alexandria database"}, "ground_state": {"method": "r²SCAN", "program": "dft", "energy_above_hull_meV_per_atom": 77, "magnetic_order": "none"}, "notes_on_the_results": {"notes": ["Among the atoms of Pt, Vzz lies along 4 different directions.", "By Löwdin's projections in the DFT code, Pt's d orbitals hold 9.13 electrons, and dxy + dx²−y² − (dxz + dyz)/2 − dz² is −0.04, with z along the axis of Vzz. These counts move charge from anions to cations, so they compare only between sites with like neighbours, and to about 0.03 electron. A positive imbalance makes Vzz more positive, but uneven p orbitals, which aren't counted, often outweigh it.", "The gradient at Pt is what is left of large parts that cancel.", "At In, a coarser mesh of k-points may change the gradient by up to a quarter, or by 0.04 × 10²¹ V/m² where it is small."]}, "run_times": {"this_property": ["r²SCAN single point with electric field gradients (12 atoms, 686 k-points): 26 s on 4 vCPUs (Intel Xeon).", "r²SCAN single point with electric field gradients on a coarser k-mesh as a check (12 atoms, 500 k-points): 10 s on 4 vCPUs (Intel Xeon).", "r²SCAN single point (12 atoms, 500 k-points): 37 s on 4 vCPUs (Intel Xeon).", "Together these used 4.9 vCPU-minutes."]}}